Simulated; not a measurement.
{"formula": "TaV2O6", "space_group": "P1", "property": "relaxed structure and formation energy", "method": {"name": "r²SCAN+U (U = 1 eV on V)", "program": "dft", "known_error": "On oxides and halides with a U in our tests, it missed measured formation enthalpies by 0.03 eV per atom and volumes by 1% on average. Its competing phases and elements may have used any of our builds. Put on one zero, their energies agreed within 0.13 meV per atom in nine of ten, but about one magnetic run in fifty ended in another state."}, "notes": ["A learned potential took the relaxation's first steps, and DFT finished it. No distortion of lower symmetry was looked for, except any that an order of spins or orbitals brings, so the crystal may be unstable against one.", "The values with spin–orbit coupling rest on a further run, with no atom moved and the spins started along c. All the others leave it out.", "The hull is built from a list of measured and predicted phases of these elements, in the same method. Most of those were relaxed by a learned potential and then loosely by DFT, which in a few left the potential's cell as it was.", "The energies of the metals with a U, and of O₂, F₂ and Cl₂, each have a shift that is fitted to measured formation enthalpies.", "A label such as V1 counts that element's sites, in the structure's order.", "The formation energy is relative to bcc Ta, V's fitted energy and O₂'s fitted energy.", "Its gap is called direct or indirect in the zone of the magnetic cell, which is twice as large as the crystal's primitive cell and folds its bands.", "In our tests on oxides, the gap in r²SCAN with a U missed measured ones by 0.5 eV on average, and was about as often too wide as too narrow.", "r²SCAN+U can choose the wrong magnetic order, or give one to a crystal that really has none."], "caution": "Some of these results are doubtful; see the notes after them.", "structure": {"cell": {"a": 3.708, "b": 5.089, "c": 6.14, "alpha": 68.16, "beta": 79.1, "gamma": 73.69}, "sites": [["Ta", "1a", 0, 0, 0], ["V", "1a", 0.3345, 0.2139, 0.3706], ["V", "1a", 0.9623, 0.6925, 0.5636], ["O", "1a", 0.1171, 0.277, 0.6828], ["O", "1a", 0.1724, 0.6302, 0.2612], ["O", "1a", 0.4692, 0.1346, 0.052], ["O", "1a", 0.4871, 0.7583, 0.5433], ["O", "1a", 0.8872, 0.1132, 0.3366], ["O", "1a", 0.9274, 0.7621, 0.8555]], "relaxed_in": "r²SCAN+U (U = 1 eV on V)", "before_relaxation": {"source": "a calculated one from the Alexandria database", "space_group": "P1", "cell": {"a": 3.76, "b": 5.207, "c": 6.222, "alpha": 67.93, "beta": 79.2, "gamma": 73.4}, "sites": [["Ta", "1a", 0, 0, 0], ["V", "1a", 0.3326, 0.2132, 0.3707], ["V", "1a", 0.9787, 0.6936, 0.5619], ["O", "1a", 0.1132, 0.2802, 0.6847], ["O", "1a", 0.1733, 0.6318, 0.2594], ["O", "1a", 0.4705, 0.1294, 0.0524], ["O", "1a", 0.4895, 0.7609, 0.542], ["O", "1a", 0.8878, 0.1124, 0.3347], ["O", "1a", 0.9369, 0.7679, 0.8524]]}}, "values": {"formation_energy_eV_per_atom": -2.707, "energy_above_hull_meV_per_atom": 87, "band_gap_eV": 1.15, "gap_is_direct": false, "least_direct_gap_eV": 1.18, "density_g_per_cm3": 6.12, "volume_Å3_per_atom": 11.42, "magnetic_order": "antiferromagnetic", "kind_of_order_is_decided_in_this_method": true, "net_moment_μB_per_formula_unit": 0.0, "formation_energy_with_spin_orbit_eV_per_atom": -2.705, "band_gap_with_spin_orbit_eV": 1.14, "dimensions_of_bonding": 3, "is_polar": true, "nearest_neighbours_Å": {"V–O": 1.72, "Ta–O": 1.84}, "neighbours": {"Ta": "6 O at 1.84 to 2.28 Å [distorted TaO₆ trigonal prism]", "V1": "6 O at 1.92 to 2.12 Å [VO₆ octahedron, uneven bonds, angles 75 to 113°]", "V2": "6 O at 1.72 to 2.05 Å [VO₆ octahedron, uneven bonds, angles 79 to 104°]", "O1 and O2": "2 V at 1.91 to 2.04 Å and 1 Ta at 1.99 to 2.00 Å", "O3": "2 Ta at 1.90 and 2.15 Å and 1 V at 2.08 Å", "O4": "3 V (1 at 1.72, 1 at 2.04 and 1 at 2.12 Å)", "O5": "3 V (1 at 1.94, 1 at 1.96 and 1 at 2.05 Å) and 1 Ta at 2.28 Å", "O6": "1 Ta at 1.84 Å and 1 V at 1.93 Å (Ta–O–V 146°)"}, "shortest_distances_of_other_pairs_Å": {"V–V": 2.98, "Ta–V": 3.22, "Ta–Ta": 3.71}, "lowest_mixture_of_other_formulas": [{"formula": "TaVO4", "space_group": "I4_1md", "share_of_atoms": 0.667, "formation_energy_eV_per_atom": -2.959, "structure_is_from": "the Materials Project"}, {"formula": "VO2", "space_group": "P2_1/c", "share_of_atoms": 0.333, "formation_energy_eV_per_atom": -2.465, "structure_is_from": "our own calculations"}], "energy_above_that_mixture_meV_per_atom": 87}, "notes_on_the_results": {"notes": ["Through its 6 O, Ta shares edges with 3 V, and corners with 2 Ta (Ta–O–Ta 132°) and 4 V. Through its 6 O, V1 shares edges with 2 Ta and 3 V, and corners with 2 Ta and 2 V (V–O–V 144°). Through its 6 O, V2 shares edges with 1 Ta and 3 V, and corners with 2 Ta and 2 V (V–O–V 161°).", "Another structure of this formula, one from Alexandria in space group Pmn2_1, lies 75 meV per atom below the crystal. That structure has a formation energy of −2.782 eV per atom and 10.6 Å³ per atom, and is listed with 18 atoms in its primitive cell. On its own mesh of k-points, that structure's gap is zero in r²SCAN+U (a full calculation may find another magnetic order, and a gap that differs by about 1 eV).", "Occupations of the d shells' natural orbitals, out of 1 for each spin, with U = 1 eV on V: V1, majority 0.97, 0.96, 0.26, 0.22, 0.17 and minority 0.21, 0.20, 0.12, 0.08, 0.07; V2, majority 0.98, 0.34, 0.31, 0.28, 0.23 and minority 0.30, 0.27, 0.21, 0.17, 0.11.", "The electrons with a U may settle in several states, and this is the lowest that a search found in this cell."]}, "run_times": {"relaxation_and_ground_state": ["The learned potential PET-OMat, first guess at the structure, which DFT may not use (9 atoms): 7 s on 4 vCPUs (Intel Xeon).", "r²SCAN+U single point, 6 runs: from 14 s (9 atoms, 100 k-points, spin-polarised) to 3.3 min (9 atoms, 400 k-points, spin-polarised) on 4 vCPUs (AMD EPYC), summing to 4.9 min.", "r²SCAN+U single point, 2 runs (9 atoms, 480 k-points, spin-polarised): 4 s each on one H100 GPU.", "r²SCAN+U single point, 23 runs (spin-polarised): from 8 s (9 atoms, 192 k-points, light settings) to 50 s (36 atoms, 48 k-points, light settings) on 16 vCPUs, summing to 8.2 min.", "r²SCAN+U search for the lowest filling of the orbitals, 2 runs (spin-polarised, light settings): 19 s (18 atoms, 12 k-points) and 37 s (9 atoms, 24 k-points) on 4 vCPUs.", "r²SCAN+U relaxation (9 atoms, 192 k-points, spin-polarised, 7 steps): 5 s on one H100 GPU.", "r²SCAN+U relaxation, 3 runs (18 atoms, 48 k-points, spin-polarised): from 15 s (7 steps) to 33 s (8 steps) on 16 vCPUs, summing to 75 s.", "r²SCAN+U single point with band energies, 3 runs (18 atoms, spin-polarised): from 13 s (36 k-points, bands at 15 k-points) to 51 s (240 k-points, bands at 185 k-points) on 16 vCPUs (AMD EPYC), summing to 1.7 min.", "r²SCAN+U+SOC single point with band energies (18 atoms, 36 k-points, bands at 15 k-points): 72 s on 16 vCPUs (AMD EPYC).", "Together these used 3.7 vCPU-hours and 13 s of an H100."]}}